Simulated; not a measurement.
{"formula": "Na3CrV2S6", "space_group": "C2/m", "property": "magnetocrystalline anisotropy and orbital moments", "method": {"name": "r²SCAN with spin–orbit coupling, by second variation with a local stand-in for r²SCAN's exchange–correlation kernel in the spins' response", "program": "dft", "known_error": "On insulators with first-row d³ or high-spin d⁵ ions in our tests, it missed the measured anisotropy by up to 0.35 meV per magnetic atom."}, "notes": ["These values belong to the calculated collinear order, which may well not be the real one, and another order would have others.", "The finest k-mesh has 1,440 points, with 124 empty bands and a smearing of 0.1 eV.", "An element's sites are numbered as they come in the structure.", "The remaining notes are on the crystal's structure and ground state.", "r²SCAN can choose the wrong magnetic order, or give one to a crystal that really has none."], "caution": "Some of these results are doubtful; see the notes after them.", "structure": {"cell": {"a": 6.23, "b": 10.692, "c": 6.827, "beta": 107.69}, "sites": [["Na", "2a", 0, 0, 0], ["Na", "4g", 0, 0.3308, 0], ["Cr", "2d", 0, 0.5, 0.5], ["V", "4h", 0, 0.1623, 0.5], ["S", "4i", 0.2404, 0, 0.7068], ["S", "8j", 0.2312, 0.3343, 0.7033]], "relaxed_in": "r²SCAN", "starting_structure": "a calculated one from the Alexandria database"}, "values": {"anisotropy_constant_MJ_per_m3": null}, "ground_state": {"method": "r²SCAN", "program": "dft", "energy_above_hull_meV_per_atom": 4, "magnetic_order": "ferromagnetic", "kind_of_order_is_decided_in_this_method": false}, "notes_on_the_results": {"notes": ["None of the figures below is given as a value, since r²SCAN loses the gap that the crystal has in its ground state.", "Spin–orbit coupling is added to the collinear state by second variation. In r²SCAN the spin moments within atomic spheres are Cr 2.85, V 1.80, S1 −0.08, S2 −0.06 μB. The net spin moment gives μ₀M = 0.38 T. The magnetic atoms are taken to be those of Cr and V.", "The easiest direction comes out as b. Spins along [0.36 0 1] cost 0.106 meV per magnetic atom more, and along [1 0 −0.02], the hardest, 0.120. The barrier between the first two is K = 0.236 MJ/m³, to within about 0.023 from the k-points and their smearing.", "Orbital moments within atomic spheres, in second variation, with the spins along b and then along [0.36 0 1], and positive where parallel to the atom's spin: Cr −0.021 and −0.019; V −0.054 and −0.038 μB.", "The remaining notes are on the crystal's structure and ground state.", "The magnetic order is undecided, since the lowest states are too close to rank with confidence.", "The gap depends on the order: in r²SCAN and on the same k-points, another state, with opposed spins and no net moment, has a gap that is 0.11 eV wider.", "Calculated moments can open a gap as narrow as this crystal's in one that is really a metal, as r²SCAN's do in TaSe₂, though a real gap may also be wider."]}, "run_times": {"this_property": ["r²SCAN single point with force-theorem magnetic anisotropy, 3 runs (12 atoms, spin-polarised): from 41 s (84 k-points) to 4.1 min (180 k-points, 1,440-point k-mesh for the non-self-consistent bands) on 16 vCPUs (Intel Xeon), summing to 5.9 min.", "pymatgen, Ewald sums of magnetic dipoles: 1 s on 4 vCPUs (AMD EPYC).", "Together these used 95 vCPU-minutes."]}}